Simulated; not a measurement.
{"material": "amorphous As₃₀Ge₁₂S₃₂Te₂₆", "nominal_atomic_percent": {"As": 30.0, "Ge": 12.0, "S": 32.0, "Te": 26.0}, "how_its_cells_were_made": "A learned potential (a NEP) cooled 6 melts of about 100 atoms (starting temperature 1200 K) at 0.7 K/ps, under 0.3 GPa, and another, PET-MAD, annealed them. VASP, in r²SCAN+rVV10 without spin, then relaxed each glass's atoms and volume at 0 K. The melts were cooled under a load, which was chosen to bring six trial glasses near their measured densities. So fast a quench leaves more disorder than a real glass has, and the composition may really crystallise or unmix.", "cell": "Number 6 of 6. One cell's values scatter about the glass's.", "atoms_in_the_cell": {"As": 30, "Ge": 12, "S": 32, "Te": 26}, "structure": {"method": "A learned potential's quench, last relaxed in r²SCAN+rVV10 by our DFT code.", "cubic_cell_side_angstrom": 14.309, "positions_angstrom": {"As": [[1.19, 12.81, 3.57], [12.5, 2.33, 2.94], [2.18, 6.53, 0.74], [4.92, 0.08, 9.96], [11.0, 7.92, 9.44], [6.57, 14.08, 2.49], [0.5, 1.13, 10.14], [9.58, 11.86, 7.33], [11.99, 1.29, 6.64], [1.89, 4.0, 11.71], [14.13, 11.77, 5.42], [9.03, 0.78, 4.89], [5.97, 14.2, 6.82], [14.06, 1.25, 0.35], [0.91, 10.0, 14.29], [1.18, 5.46, 3.46], [3.42, 5.59, 7.35], [10.23, 7.49, 12.95], [6.7, 11.07, 10.62], [3.49, 8.68, 2.6], [11.86, 1.96, 13.73], [8.7, 9.61, 8.05], [4.28, 4.26, 9.39], [9.1, 7.04, 10.81], [2.18, 1.76, 5.31], [7.68, 4.17, 8.1], [13.8, 6.1, 11.35], [5.45, 11.78, 7.32], [3.37, 11.94, 5.88], [4.89, 13.1, 0.91]], "Ge": [[10.4, 9.44, 4.68], [12.83, 10.49, 2.61], [7.69, 0.58, 14.12], [7.44, 8.87, 13.95], [7.74, 8.0, 3.13], [0.91, 4.81, 13.88], [14.15, 4.82, 5.49], [6.36, 6.11, 5.92], [9.56, 13.94, 11.44], [0.99, 0.72, 12.56], [12.75, 14.19, 9.8], [0.9, 12.06, 10.93]], "S": [[1.44, 12.9, 12.96], [8.59, 1.59, 12.41], [6.34, 5.08, 9.74], [10.91, 2.65, 1.36], [13.83, 9.78, 4.43], [6.91, 1.79, 1.49], [12.92, 12.16, 10.7], [2.24, 10.42, 1.76], [12.59, 13.66, 7.61], [13.74, 12.52, 2.1], [8.18, 9.18, 4.97], [4.73, 12.02, 9.52], [8.37, 6.03, 6.92], [4.11, 0.69, 7.99], [0.45, 0.62, 4.29], [10.08, 10.02, 9.78], [3.54, 5.43, 11.26], [1.74, 10.14, 10.61], [5.99, 13.64, 13.31], [6.12, 6.55, 3.72], [13.06, 5.25, 13.32], [9.46, 9.62, 13.37], [11.25, 7.45, 4.35], [6.88, 9.54, 1.72], [11.05, 1.13, 10.42], [6.76, 9.36, 9.22], [10.63, 10.78, 2.9], [11.2, 10.47, 6.51], [4.96, 7.26, 7.25], [0.68, 3.16, 1.06], [1.66, 13.64, 9.48], [9.67, 1.39, 6.96]], "Te": [[13.21, 8.58, 0.91], [11.72, 4.19, 4.62], [2.07, 8.11, 12.91], [11.56, 0.1, 4.27], [4.59, 0.36, 4.07], [1.49, 10.73, 7.2], [13.76, 7.03, 6.84], [9.36, 13.34, 1.15], [3.1, 3.68, 3.61], [12.67, 8.5, 11.37], [5.4, 9.71, 12.5], [5.83, 3.58, 6.24], [12.22, 4.86, 9.58], [11.39, 13.56, 13.62], [4.77, 10.36, 4.24], [2.28, 7.53, 4.61], [3.28, 1.98, 12.77], [9.93, 4.55, 11.06], [7.94, 6.32, 14.1], [1.48, 6.72, 8.73], [0.82, 3.01, 7.13], [9.85, 6.82, 2.22], [8.22, 12.57, 5.17], [3.36, 0.94, 1.39], [4.37, 5.24, 0.77], [7.38, 0.37, 9.07]]}}, "density": {"method": "The volume that VASP's r²SCAN+rVV10 gave after the learned potential's quench.", "known_error": "It was about 4% under the measured density in 32 chalcogenide glasses and films.", "g_per_cm3": 4.23}, "thermal_conductivity": {"method": "Calculated by the harmonic theory of Allen and Feldman, in r²SCAN+rVV10 without spin, by our plane-wave PAW DFT code. That relaxed the cell's atoms again at its volume, to 0.003 eV/Å, and found its force constants by perturbation theory, at 300 eV and Γ. They were interpolated to 4×4×4 wavevectors, with the long-ranged forces of the Born charges. A mode's diffusivity sums its couplings to the others by the heat flux, and we gave that sum's delta function a Gaussian's standard deviation of 0.46 meV, which is four spacings of the lower half of the modes. The modes have Bose–Einstein statistics, and the structure is frozen at every temperature. Anharmonicity, the long free paths of sound waves, any electrons' heat and a film's interfaces are left out.", "known_error": "It usually reads low, and it failed its check on changes. For about 35 chalcogenide glasses and films at room temperature, it gave a median of about 0.75 of the measured value, and 0.6 to 1.15 for eight in ten. Most bulk selenides read about 0.7, as did Ge₂Sb₂Te₅, the best-measured film, while one laboratory's films and two Te-rich glasses mostly read high. It followed the changes among bulk Ge–Ga–Se glasses, but among like tellurides it did worse than assuming none. Other temperatures are unchecked, and many such glasses soften or crystallise below 600 K.", "at_300_k_w_per_m_k": 0.139, "along_x_y_and_z_at_300_k_w_per_m_k": [0.136, 0.109, 0.17], "by_temperature_w_per_m_k": {"100 K": 0.125, "150 K": 0.133, "200 K": 0.136, "250 K": 0.138, "300 K": 0.139, "400 K": 0.14, "500 K": 0.14, "600 K": 0.14}}, "dielectric_response": {"method": "Perturbation theory in r²SCAN+rVV10 by our DFT code, on one shifted k-point, with the ions' part from the harmonic modes at Γ. One soft mode can dominate that part in a cell.", "known_error": "These weren't checked against measurements, and defect levels in a quenched cell's gap can inflate them. In 99 chalcogenide cells the electronic constant was a median 6% above that of a method in VASP, and the static one 9%. In this cell, the program warned that the k-points may be too few for this response.", "electronic_dielectric_constant": 10.5, "static_dielectric_constant": 19.3, "mean_born_charges_e": {"As": 1.23, "Ge": 2.48, "S": -1.66, "Te": -0.53}}, "run_times": ["r²SCAN+rVV10 relaxation, perturbation theory with a field and Allen–Feldman sums in our DFT code (100 atoms): 879 s on 16 vCPUs (AMD EPYC)."]}